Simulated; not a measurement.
{"formula": "C7H7Cl2N", "space_group": "P2_1/c", "property": "spin–orbit splittings at the band edges", "method": {"name": "r²SCAN with spin–orbit coupling", "program": "dft", "known_error": "In our tests on 11 semiconductors with no atom heavier than tellurium, r²SCAN's split-off energies were typically 5% under the measured ones (in Carrier and Wei, arXiv:cond-mat/0403409), while its gaps are usually too narrow, and its spin splittings have had only one test against measurement (Sakano et al., arXiv:1205.3005)."}, "notes": ["The bands, and so the gap, were made self-consistent with spin–orbit coupling, with no atom moved.", "The crystal has an inversion, which with time reversal keeps every level twofold, so no band's spins are split.", "Coordinates of k are in the reciprocal axes of the conventional cell.", "The remaining notes are on the crystal's structure and ground state.", "In a crystal of molecules, the gap in r²SCAN+rVV10 was typically 35 to 45% narrower than by G₀W₀ in our tests."], "values": {"r²SCAN_gap_without_the_coupling_eV": 4.04, "r²SCAN_gap_with_the_coupling_eV": 4.04, "valence_top_at": "zone-boundary point k = (0.5, 0, 0)", "conduction_bottom_at": "near k = (0.52, 0.13, −0.23)", "valence_spin_splitting_meV": 0, "valence_spin_splitting_coefficient_α_eV_Å": 0, "conduction_spin_splitting_meV": 0, "conduction_spin_splitting_coefficient_α_eV_Å": 0}, "structure": {"cell": {"a": 8.92, "b": 11.989, "c": 7.368, "beta": 113.42}, "sites": [["C", "4e", 0.0498, 0.1231, 0.362], ["C", "4e", 0.0687, 0.6983, 0.6323], ["C", "4e", 0.0798, 0.6856, 0.1345], ["C", "4e", 0.1862, 0.1786, 0.3618], ["C", "4e", 0.1868, 0.2052, 0.8637], ["C", "4e", 0.2065, 0.6281, 0.6306], ["C", "4e", 0.3319, 0.1425, 0.8657], ["H", "4e", 0.0439, 0.0327, 0.3562], ["H", "4e", 0.1644, 0.5469, 0.5633], ["H", "4e", 0.1885, 0.6462, 0.1327], ["H", "4e", 0.2775, 0.6703, 0.5605], ["H", "4e", 0.2902, 0.1331, 0.3592], ["H", "4e", 0.2993, 0.06, 0.8004], ["H", "4e", 0.4003, 0.1888, 0.7969], ["N", "4e", 0.062, 0.1443, 0.8664], ["Cl", "4e", 0.3499, 0.6004, 0.8832], ["Cl", "4e", 0.4732, 0.1188, 0.1203]], "relaxed_in": "r²SCAN+rVV10", "starting_structure": "a measured one from the Crystallography Open Database"}, "ground_state": {"method": "r²SCAN+rVV10", "program": "dft", "energy_above_hull_meV_per_atom": 250, "magnetic_order": "none"}, "notes_on_the_results": {"notes": ["Without the coupling, neither edge is a threefold level that lies clear of the other bands, so no split-off energy is given."]}, "run_times": {"this_property": ["r²SCAN single point, 2 runs (68 atoms): 12 s (20 k-points) and 19 s (60 k-points) on 16 vCPUs (Intel Xeon).", "r²SCAN single point with band energies, 3 runs (68 atoms, 20 k-points): from 8 s (bands at 17 k-points) to 35 s (bands at 63 k-points) on 16 vCPUs, summing to 54 s.", "r²SCAN+SOC single point with band energies (68 atoms, 20 k-points, with a search for the band edges over many further k-points): 50 s on 16 vCPUs (Intel Xeon).", "Together these used 36 vCPU-minutes."]}}